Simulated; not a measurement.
{"material": "amorphous SiO₂/largely crystalline HfO₂ with an oxide layer of 50% Pm and 50% Zr, at 3.6×10¹⁴ cations/cm²", "family": "thinner and thicker dipole layers between amorphous silica and largely crystalline hafnia", "design": {"dopant": "Pm", "codopant": "Zr", "share": 50, "cations": 4}, "added_cations_1e14_per_cm2": {"Pm": 1.81, "Zr": 1.81}, "method": "Learned potentials made this structure. NEP89 quenched the two films, and PET-MAD relaxed them, and then, with every mass set to 25 u, melted the middle of the stack at 5000 K, held it at 3200 K for 4.5 ps, cooled it to 1400 K in 9 ps and then to 100 K, and relaxed it. r²SCAN in our DFT code at 500 eV (PAW, Γ point, dipole correction) then relaxed it for up to 12 steps, towards 0.12 eV/Å. Atoms tagged 0 stayed where the potentials put them, and those tagged 2 moved as one body. The undoped stacks' and crystalline oxides' values were calculated beforehand in our DFT code, with the same PAW files. A threshold shift is the vacuum step of a blank, which is the same stack with a layer of HfO₂, less this stack's. The learned potential is poor for open 4f shells, so it melted La in place of Pm, and only the DFT relaxation tells the two apart. There Pm is trivalent, with its 4f electrons held in the core, so their levels are left out of the gap. The blank's layer has as many cations as this one. What HSE06 adds to the blank is taken from a blank with eight. No cell was tested for whether bonds still join the silica to the hafnia.", "check_against_measurements": "At this dose the method failed its check. With La, Al and Y, mean shifts from the blank were 0.165 V off, where predicting no shift gives 0.166, though the three came out in the measured order. From the stack with no layer, which wasn't the check's zero, they were 0.05 V off. The measured values were interpolated or scaled from other doses, and the other elements and quantities are unchecked at this one. No measured shift was compared for Pm. No measured shift was compared for Zr.", "limits": "There is no silicon channel, gate metal or fixed charge, and the layer was put at the interface by hand. The potentials have no explicit long-range electrostatics. PET-MAD's energies favour large dipoles more than r²SCAN's do, so it probably exaggerates differences between layers. The slab's free faces can set its gap. The melt's height is fixed by an assumed volume for each oxide, which the added thickness mostly repeats.", "note": "This is one small glass. Its step scatters from glass to glass by 0.6 to 1.2 V, depending on the layer, so only the mean of many is a prediction. A state's shares are as our DFT code divides it among the atoms, and another division would give other shares.", "caution": "Some of these results are doubtful; see the notes after them.", "zero_of_the_shifts": "The blank only adds HfO₂ to HfO₂, which should shift nothing, yet its vacuum step lies 0.21 ± 0.05 V from that of the stack with no layer, for an unknown cause. So the zero of these shifts is unsure by about that much, and those from the blank were mostly more negative than the measured ones.", "threshold_shift_of_all_cells_V": {"mean": -0.258, "standard_error": 0.069, "cells": 127, "mean_from_the_stack_with_no_layer": -0.045}, "r2SCAN": {"vacuum_step_hafnia_less_silica_eV": -1.921, "slab_gap_eV": 3.924, "highest_filled_state_shares": {"Si": 0.02, "O": 0.94, "Hf": 0.01, "Pm": 0.02, "Zr": 0.0}, "lowest_empty_state_shares": {"Si": 0.0, "O": 0.39, "Hf": 0.61, "Pm": 0.0, "Zr": 0.0}, "threshold_shift_V": 0.6, "largest_force_left_eV_per_angstrom": 0.223, "dopants": {"Pm": {"effective_coordination_number": 5.01, "oxygen_bond_angstrom": 2.365, "share_of_its_oxygens_on_Si": 0.42, "share_of_its_oxygens_on_Hf": 0.67}, "Zr": {"effective_coordination_number": 5.24, "oxygen_bond_angstrom": 2.095, "share_of_its_oxygens_on_Si": 0.45, "share_of_its_oxygens_on_Hf": 0.55}}, "Si_O_Si_bridges": 42, "oxygens_on_one_Si": 12, "O_O_bonds": 0}, "structure_from_the_learned_potentials": {"cell_angstrom": [10.5, 10.5, 28.0], "elements": "Si Si O O O O Si Si O Si Si Si O O Si O O O O O Si Si Si O Si Si O O Si Si O Si O O O O O Si Si O O O O O O O O O O O Si O Si O O O Si O O O Si O O O O O O O O Si Si O O O O O Hf Hf Hf O O O Hf O O O O O Hf O Hf O Hf O O O O Hf O O Hf O Hf Hf Hf O O Hf Hf O Hf O O O O O Hf O O O O O Hf Hf Hf O Hf O Hf O O O O O O Hf O O O O O Hf O Hf O O O Pm O O Zr Pm O O Zr", "tags": "11101110100010000010101010011111000100001110011001001010010111100110010111211111121212222121212112221222111211222212111221212112221111222222112111111111111", "positions_angstrom": [[1.443, 0.938, 11.834], [7.885, 1.253, 9.18], [2.382, 5.82, 9.605], [2.651, 1.291, 7.258], [3.576, 8.57, 10.974], [7.938, 9.83, 11.984], [4.555, 8.8, 12.256], [8.625, 1.405, 6.149], [8.409, 7.522, 12.913], [2.862, 2.906, 7.189], [1.826, 6.92, 8.542], [10.411, 3.842, 6.099], [4.872, 10.355, 12.452], [6.499, 3.457, 7.422], [7.624, 4.631, 7.466], [4.256, 3.054, 6.267], [7.015, 5.874, 6.642], [8.949, 10.359, 5.726], [5.954, 7.986, 12.076], [7.37, 8.236, 5.6], [8.904, 0.582, 11.83], [3.783, 0.12, 7.296], [3.542, 4.656, 9.808], [3.461, 9.398, 6.265], [7.502, 8.288, 11.789], [7.291, 8.768, 8.807], [8.755, 1.414, 7.792], [1.386, 2.538, 11.745], [8.8, 2.412, 14.197], [6.724, 4.148, 10.048], [8.329, 1.689, 12.814], [6.824, 4.221, 13.284], [2.096, 7.242, 5.396], [6.136, 8.044, 7.917], [7.091, 1.838, 5.663], [5.834, 2.982, 13.781], [9.135, 4.276, 7.012], [0.604, 6.722, 5.883], [6.324, 7.329, 6.453], [3.176, 3.6, 8.647], [3.15, 3.344, 13.702], [10.466, 0.27, 12.275], [6.978, 2.516, 9.74], [7.843, 4.937, 9.03], [9.776, 2.42, 5.517], [7.67, 7.993, 10.187], [1.594, 8.367, 9.271], [1.421, 3.504, 6.682], [3.222, 7.095, 7.718], [9.0, 6.621, 15.354], [3.409, 7.758, 6.24], [8.639, 8.682, 7.848], [8.933, 7.988, 14.414], [4.869, 7.239, 5.731], [3.866, 8.124, 13.565], [10.0, 7.893, 5.618], [8.78, 8.806, 6.199], [1.966, 0.182, 10.523], [7.026, 10.352, 9.055], [6.955, 4.39, 11.649], [2.187, 3.798, 12.472], [8.347, 3.968, 13.888], [3.25, 4.235, 11.324], [5.224, 0.85, 7.071], [3.758, 9.966, 8.757], [1.19, 4.891, 13.111], [5.202, 4.738, 9.726], [0.204, 5.249, 5.262], [0.657, 6.54, 7.5], [2.73, 9.39, 9.88], [5.748, 2.313, 6.55], [9.035, 1.049, 10.303], [5.412, 9.421, 15.518], [6.293, 2.474, 19.078], [7.927, 2.434, 22.732], [8.42, 0.304, 17.692], [4.478, 7.646, 15.362], [4.989, 4.246, 18.626], [4.982, 7.395, 18.589], [3.747, 2.624, 16.072], [2.197, 0.541, 13.212], [2.678, 5.938, 22.726], [10.171, 7.498, 18.599], [10.369, 2.436, 22.675], [5.861, 9.41, 18.829], [7.929, 5.932, 22.727], [2.671, 9.437, 22.73], [10.323, 7.689, 20.718], [9.074, 7.686, 22.305], [0.691, 9.436, 18.987], [6.487, 9.433, 21.205], [1.012, 2.378, 19.065], [9.075, 0.683, 22.307], [3.624, 8.126, 17.203], [7.6, 4.18, 20.916], [6.039, 7.226, 16.752], [7.938, 1.865, 15.436], [3.821, 0.685, 22.305], [5.073, 0.684, 20.72], [7.602, 0.681, 20.919], [2.264, 2.27, 17.364], [5.074, 7.683, 20.718], [3.821, 7.686, 22.302], [3.824, 4.186, 22.307], [10.093, 0.794, 18.605], [3.144, 0.328, 17.994], [6.038, 0.939, 16.984], [1.238, 5.938, 21.199], [7.076, 9.472, 16.818], [1.125, 3.94, 16.944], [6.487, 5.932, 21.204], [7.601, 7.685, 20.917], [5.073, 4.184, 20.722], [10.325, 0.685, 20.719], [0.792, 7.681, 16.958], [10.37, 5.938, 22.672], [4.511, 4.157, 14.932], [0.762, 0.725, 16.89], [6.104, 4.16, 16.886], [2.351, 7.689, 20.911], [2.352, 0.688, 20.914], [2.36, 9.877, 15.401], [6.486, 2.431, 21.205], [7.557, 2.465, 17.27], [1.235, 9.438, 21.2], [9.028, 2.532, 18.726], [4.95, 0.861, 18.623], [10.365, 9.438, 22.675], [1.238, 2.437, 21.202], [2.676, 2.437, 22.731], [3.824, 5.803, 18.572], [10.404, 8.717, 14.304], [8.359, 8.013, 17.712], [6.366, 5.913, 19.037], [5.112, 9.433, 22.673], [9.074, 4.182, 22.303], [5.118, 2.433, 22.679], [5.12, 5.937, 22.678], [7.923, 9.434, 22.738], [2.352, 4.187, 20.916], [3.444, 5.824, 15.364], [10.267, 4.199, 18.495], [10.324, 4.183, 20.717], [1.997, 9.299, 17.233], [3.73, 2.669, 18.721], [10.345, 1.976, 14.478], [0.904, 5.905, 19.122], [0.886, 5.599, 15.175], [8.012, 9.1, 15.123], [8.994, 5.817, 18.639], [0.686, 0.08, 14.509], [4.534, 0.804, 14.382], [8.792, 4.176, 16.862], [6.016, 5.408, 14.101], [7.77, 5.972, 17.025]]}, "structure_after_r2SCAN": {"cell_angstrom": [10.5, 10.5, 28.0], "elements": "Si Si O O O O Si Si O Si Si Si O O Si O O O O O Si Si Si O Si Si O O Si Si O Si O O O O O Si Si O O O O O O O O O O O Si O Si O O O Si O O O Si O O O O O O O O Si Si O O O O O Hf Hf Hf O O O Hf O O O O O Hf O Hf O Hf O O O O Hf O O Hf O Hf Hf Hf O O Hf Hf O Hf O O O O O Hf O O O O O Hf Hf Hf O Hf O Hf O O O O O O Hf O O O O O Hf O Hf O O O Pm O O Zr Pm O O Zr", "tags": "11101110100010000010101010011111000100001110011001001010010111100110010111211111121212222121212112221222111211222212111221212112221111222222112111111111111", "positions_angstrom": [[1.501, 0.854, 11.875], [7.918, 1.225, 9.181], [2.391, 5.812, 9.602], [2.651, 1.291, 7.258], [3.753, 8.345, 10.798], [8.079, 9.629, 12.049], [4.625, 8.494, 12.164], [8.625, 1.405, 6.149], [8.59, 7.189, 12.696], [2.862, 2.906, 7.189], [1.826, 6.92, 8.542], [10.411, 3.842, 6.099], [4.823, 10.037, 12.491], [6.499, 3.457, 7.422], [7.624, 4.631, 7.466], [4.256, 3.054, 6.267], [7.015, 5.874, 6.642], [8.949, 10.359, 5.726], [6.092, 7.769, 12.11], [7.37, 8.236, 5.6], [8.97, 0.418, 11.755], [3.783, 0.12, 7.296], [3.535, 4.637, 9.82], [3.461, 9.398, 6.265], [7.621, 8.104, 11.747], [7.291, 8.768, 8.807], [8.755, 1.414, 7.792], [1.341, 2.433, 11.661], [8.623, 2.159, 14.093], [6.74, 4.137, 10.034], [8.347, 1.622, 12.586], [6.735, 4.147, 13.202], [2.096, 7.242, 5.396], [6.136, 8.044, 7.917], [7.091, 1.838, 5.663], [5.631, 2.961, 13.468], [9.135, 4.276, 7.012], [0.604, 6.722, 5.883], [6.324, 7.329, 6.453], [3.176, 3.6, 8.647], [2.747, 3.411, 13.774], [10.523, 0.138, 12.248], [7.059, 2.507, 9.763], [7.843, 4.937, 9.03], [9.776, 2.42, 5.517], [7.689, 7.942, 10.134], [1.606, 8.357, 9.282], [1.421, 3.504, 6.682], [3.222, 7.095, 7.718], [9.235, 6.15, 15.112], [3.409, 7.758, 6.24], [8.639, 8.682, 7.848], [9.061, 7.554, 14.234], [4.869, 7.239, 5.731], [3.894, 7.641, 13.356], [10.0, 7.893, 5.618], [8.78, 8.806, 6.199], [2.127, 0.035, 10.664], [7.026, 10.352, 9.055], [6.979, 4.447, 11.624], [2.014, 3.775, 12.36], [8.154, 3.737, 13.921], [3.21, 4.168, 11.327], [5.224, 0.85, 7.071], [3.758, 9.966, 8.757], [0.963, 4.88, 12.846], [5.199, 4.694, 9.752], [0.204, 5.249, 5.262], [0.657, 6.54, 7.5], [2.816, 9.292, 9.882], [5.748, 2.313, 6.55], [9.1, 0.858, 10.227], [5.408, 8.778, 15.361], [6.255, 1.868, 18.859], [7.885, 1.823, 22.517], [8.377, -0.184, 17.369], [4.797, 6.9, 14.949], [4.963, 3.696, 18.424], [4.976, 6.812, 18.363], [3.565, 1.991, 15.74], [2.184, 0.546, 13.308], [2.635, 5.327, 22.51], [10.287, 6.922, 18.368], [10.327, 1.826, 22.46], [5.891, 8.835, 18.661], [7.887, 5.321, 22.512], [2.629, 8.826, 22.514], [10.281, 7.078, 20.503], [9.032, 7.075, 22.089], [0.72, 8.848, 18.734], [6.445, 8.822, 20.989], [0.961, 1.765, 18.86], [9.033, 0.072, 22.092], [3.728, 7.596, 16.975], [7.558, 3.569, 20.7], [6.179, 6.704, 16.646], [7.623, 1.44, 15.131], [3.779, 0.074, 22.09], [5.031, 0.073, 20.505], [7.56, 0.07, 20.704], [2.197, 1.714, 17.174], [5.032, 7.072, 20.503], [3.779, 7.076, 22.087], [3.781, 3.575, 22.091], [10.051, 0.204, 18.377], [3.092, -0.233, 17.77], [5.92, 0.33, 16.756], [1.196, 5.328, 20.984], [7.043, 8.892, 16.647], [1.065, 3.39, 16.755], [6.445, 5.322, 20.988], [7.559, 7.074, 20.702], [5.031, 3.573, 20.506], [10.282, 0.074, 20.504], [0.913, 7.022, 16.709], [10.328, 5.327, 22.457], [4.417, 3.636, 14.88], [0.698, 0.223, 16.664], [5.818, 3.449, 16.592], [2.309, 7.078, 20.695], [2.31, 0.077, 20.698], [2.35, 9.439, 15.191], [6.444, 1.82, 20.99], [7.461, 1.872, 17.056], [1.193, 8.827, 20.984], [8.994, 1.93, 18.503], [4.886, 0.273, 18.424], [10.323, 8.827, 22.459], [1.196, 1.826, 20.986], [2.634, 1.826, 22.515], [3.796, 5.234, 18.344], [10.38, 8.52, 14.234], [8.505, 7.521, 17.485], [6.336, 5.285, 18.845], [5.07, 8.822, 22.457], [9.032, 3.571, 22.087], [5.076, 1.822, 22.463], [5.078, 5.326, 22.463], [7.88, 8.823, 22.522], [2.31, 3.576, 20.7], [3.492, 5.395, 15.35], [10.187, 3.615, 18.277], [10.282, 3.572, 20.501], [2.091, 8.662, 16.949], [3.702, 2.1, 18.455], [10.135, 1.708, 14.502], [0.904, 5.281, 18.924], [1.156, 5.096, 15.044], [7.924, 8.428, 14.956], [9.036, 5.306, 18.354], [0.623, -0.137, 14.459], [4.375, 0.086, 14.526], [8.614, 3.612, 16.714], [6.0, 5.333, 14.151], [7.931, 5.57, 16.687]]}, "notes_on_the_results": {"known_limit": "Where our DFT code holds a lanthanide's 4f shell in the core, it uses pslibrary's PAW files with an added f projector. That projector was set by agreement with VASP, so a repeat in VASP isn't wholly independent. "}, "run_times": ["melt and quench of 2 cells with the learned potential PET-MAD, 64 runs (155 atoms): 2,363 to 4,359 s each on 4 vCPUs (AMD EPYC, Intel Xeon).", "r²SCAN relaxation in our DFT code, 127 runs (155 atoms): 109 to 729 s each on 16 vCPUs (AMD EPYC, Intel Xeon).", "HSE06 single point in our DFT code, 4 runs (155 atoms): 402 to 594 s each on 16 vCPUs (AMD EPYC)."]}